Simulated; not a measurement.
{"material": "amorphous Al₀.₇Si₀.₃O₁.₂N₀.₃ on GaN", "family": "amorphous insulators on GaN and silicon carbide", "design": {"channel": "GaN", "host": "Al", "guest": "Si", "share": 0.3, "nitrogen": 0.2}, "what": "one periodic stack of amorphous Al₀.₇Si₀.₃O₁.₂N₀.₃ and GaN(0001), with two interfaces", "formula": "Al37Ga120H18N137O71Si16", "method": "Quenched from the melt with the learned potential PET-MAD, and partly relaxed in r²SCAN with the channel's inner planes held. The barriers use this stack's line-up, HSE06 edges for the channel, and dielectric-dependent PBE0 edges for the vibrating glass. The channel is two mirrored halves, whose backs are capped with hydrogen and face each other across a gap.", "check_against_measurements": {"summary": "Barriers for holes were compared with 18 photoemission values from three groups, mostly of simple oxides on GaN. A change of insulator within one group's values was 0.63 eV off, against 1.03 eV for predicting no change, but among the metal oxides alone it was hardly better than predicting no change. Barriers for electrons failed the same check (1.6 eV off, no better than no change), and oxynitrides, the interface's own dipole and the other properties are unchecked.", "properties": {"barrier for holes": {"bar": "missed, with an error in a change of 0.63 eV, where 0.5 was allowed and predicting no change gives 1.03", "least_change_taken_as_resolved": "0.65 eV"}}, "failed": {"barrier for electrons": "an error in a change of 1.63 eV, against a bar of 0.50 and 1.60 for predicting no change"}}, "known_limit": "Against 12 measured cases on GaN and SiC, ten of this method's conduction edges were within about 0.8 eV, as often high as low. MgO's was about 3 eV too low, and that of an oxide of Al and Ti 1.5 eV too high. So a change in the barrier for electrons between insulators was no better than predicting none.", "caveats": ["By our own rule, a cell is partly crystallised if its cations' strongest Bragg peak is over half a perfect crystal's. Glassy ones have 0.15 to 0.4 of it, and some lie between.", "The hybrid's gaps of these glasses can miss those of real films by about 2 eV either way. Silica's is 9.9 eV against a measured 8.9 (Afanas'ev and Stesmans, 2000), and MgO's barriers on GaN are 2.3 eV for holes and 0.1 for electrons, against a measured 1.2 and 2.8 (Supardan and colleagues, 2019)."], "against_photoemission": "This very pair wasn't compared. In the check's Al₂O₃ on GaN, the insulator's conduction edge over the channel's valence edge is 0.13 eV above the median of 3 series of measurements (whose values span 0.8 eV), and the barrier for holes is within 0.1 eV of the median of 2 series of measurements (whose values span 0.8 eV). Nitrogen moves the valence edge, and this design may miss by another amount.", "quench_ps": 13.8, "partly_crystallised": false, "strongest_bragg_peak_of_the_cations": 0.285, "barriers_ev": {"electrons": 2.908, "holes": 0.411}, "r2scan_gap_at_one_k_point_ev": 0.605, "largest_force_left_ev_angstrom": 0.078, "structure_from_learned_potential": {"lattice_angstrom": [[9.567, 5.524, 0.0], [-9.567, 5.524, 0.0], [0.0, 0.0, 47.398]], "sites_fractional": [["Ga", 0.0054, 0.5103, 0.5902], ["Ga", 0.1746, 0.848, 0.5943], ["Ga", 0.0039, 0.0051, 0.5901], ["Ga", 0.1721, 0.3493, 0.592], ["Ga", 0.3426, 0.68, 0.5933], ["Ga", 0.3418, 0.1897, 0.5917], ["Ga", 0.4963, 0.4948, 0.5914], ["Ga", 0.6689, 0.8434, 0.5942], ["Ga", 0.5055, 0.012, 0.5928], ["Ga", 0.6767, 0.3426, 0.5861], ["Ga", 0.8415, 0.6776, 0.5904], ["Ga", 0.8429, 0.1756, 0.5906], ["N", 0.1739, 0.6789, 0.58], ["N", 0.3413, 0.0174, 0.5802], ["N", 0.1703, 0.1776, 0.5794], ["N", 0.3413, 0.5129, 0.578], ["N", 0.5059, 0.8462, 0.578], ["N", 0.509, 0.34, 0.5752], ["N", 0.6666, 0.6704, 0.5813], ["N", 0.837, 0.0057, 0.5779], ["N", 0.6742, 0.1724, 0.5785], ["N", 0.8413, 0.512, 0.5764], ["N", 0.0068, 0.8414, 0.5772], ["N", 0.0048, 0.3433, 0.5771], ["Ga", 0.1687, 0.6691, 0.538], ["Ga", 0.3344, 0.0021, 0.538], ["Ga", 0.1671, 0.1681, 0.5373], ["Ga", 0.3344, 0.5023, 0.5372], ["Ga", 0.5009, 0.8347, 0.5375], ["Ga", 0.5, 0.3338, 0.5353], ["Ga", 0.6662, 0.6673, 0.5381], ["Ga", 0.8329, 0.9998, 0.5371], ["Ga", 0.6671, 0.1655, 0.5367], ["Ga", 0.8353, 0.5024, 0.5358], ["Ga", 0.0015, 0.8343, 0.5367], ["Ga", 0.0008, 0.3344, 0.5366], ["N", 0.0, 0.5, 0.5237], ["N", 0.1667, 0.8333, 0.5237], ["N", 0.0, 0.0, 0.5237], ["N", 0.1667, 0.3333, 0.5237], ["N", 0.3333, 0.6667, 0.5237], ["N", 0.3333, 0.1667, 0.5237], ["N", 0.5, 0.5, 0.5237], ["N", 0.6667, 0.8333, 0.5237], ["N", 0.5, 0.0, 0.5237], ["N", 0.6667, 0.3333, 0.5237], ["N", 0.8333, 0.6667, 0.5237], ["N", 0.8333, 0.1667, 0.5237], ["Ga", 0.0, 0.5, 0.4824], ["Ga", 0.1667, 0.8333, 0.4824], ["Ga", 0.0, 0.0, 0.4824], ["Ga", 0.1667, 0.3333, 0.4824], ["Ga", 0.3333, 0.6667, 0.4824], ["Ga", 0.3333, 0.1667, 0.4824], ["Ga", 0.5, 0.5, 0.4824], ["Ga", 0.6667, 0.8333, 0.4824], ["Ga", 0.5, 0.0, 0.4824], ["Ga", 0.6667, 0.3333, 0.4824], ["Ga", 0.8333, 0.6667, 0.4824], ["Ga", 0.8333, 0.1667, 0.4824], ["N", 0.1667, 0.6667, 0.4689], ["N", 0.3333, 1.0, 0.4689], ["N", 0.1667, 0.1667, 0.4689], ["N", 0.3333, 0.5, 0.4689], ["N", 0.5, 0.8333, 0.4689], ["N", 0.5, 0.3333, 0.4689], ["N", 0.6667, 0.6667, 0.4689], ["N", 0.8333, 1.0, 0.4689], ["N", 0.6667, 0.1667, 0.4689], ["N", 0.8333, 0.5, 0.4689], ["N", 0.0, 0.8333, 0.4689], ["N", 1.0, 0.3333, 0.4689], ["Ga", 0.1667, 0.6667, 0.4276], ["Ga", 0.3333, 1.0, 0.4276], ["Ga", 0.1667, 0.1667, 0.4276], ["Ga", 0.3333, 0.5, 0.4276], ["Ga", 0.5, 0.8333, 0.4276], ["Ga", 0.5, 0.3333, 0.4276], ["Ga", 0.6667, 0.6667, 0.4276], ["Ga", 0.8333, 1.0, 0.4276], ["Ga", 0.6667, 0.1667, 0.4276], ["Ga", 0.8333, 0.5, 0.4276], ["Ga", 0.0, 0.8333, 0.4276], ["Ga", 1.0, 0.3333, 0.4276], ["N", 0.0, 0.5, 0.4141], ["N", 0.1667, 0.8333, 0.4141], ["N", 0.0, 0.0, 0.4141], ["N", 0.1667, 0.3333, 0.4141], ["N", 0.3333, 0.6667, 0.4141], ["N", 0.3333, 0.1667, 0.4141], ["N", 0.5, 0.5, 0.4141], ["N", 0.6667, 0.8333, 0.4141], ["N", 0.5, 0.0, 0.4141], ["N", 0.6667, 0.3333, 0.4141], ["N", 0.8333, 0.6667, 0.4141], ["N", 0.8333, 0.1667, 0.4141], ["Ga", 0.0, 0.5, 0.3728], ["Ga", 0.1667, 0.8333, 0.3728], ["Ga", 0.0, 0.0, 0.3728], ["Ga", 0.1667, 0.3333, 0.3728], ["Ga", 0.3333, 0.6667, 0.3728], ["Ga", 0.3333, 0.1667, 0.3728], ["Ga", 0.5, 0.5, 0.3728], ["Ga", 0.6667, 0.8333, 0.3728], ["Ga", 0.5, 0.0, 0.3728], ["Ga", 0.6667, 0.3333, 0.3728], ["Ga", 0.8333, 0.6667, 0.3728], ["Ga", 0.8333, 0.1667, 0.3728], ["N", 0.1667, 0.6667, 0.3593], ["N", 0.3333, 1.0, 0.3593], ["N", 0.1667, 0.1667, 0.3593], ["N", 0.3333, 0.5, 0.3593], ["N", 0.5, 0.8333, 0.3593], ["N", 0.5, 0.3333, 0.3593], ["N", 0.6667, 0.6667, 0.3593], ["N", 0.8333, 1.0, 0.3593], ["N", 0.6667, 0.1667, 0.3593], ["N", 0.8333, 0.5, 0.3593], ["N", 0.0, 0.8333, 0.3593], ["N", 1.0, 0.3333, 0.3593], ["H", 0.3333, 1.0, 0.3377], ["H", 0.1667, 0.1667, 0.3377], ["H", 0.3333, 0.5, 0.3377], ["H", 0.5, 0.8333, 0.3377], ["H", 0.6667, 0.6667, 0.3377], ["H", 0.6667, 0.1667, 0.3377], ["H", 0.8333, 0.5, 0.3377], ["H", 0.0, 0.8333, 0.3377], ["H", 1.0, 0.3333, 0.3377], ["Ga", 0.9955, 0.4954, 0.9997], ["Ga", 0.1762, 0.8521, 0.9943], ["Ga", 0.9997, 0.9995, 0.9984], ["Ga", 0.1569, 0.326, 0.9972], ["Ga", 0.3312, 0.6689, 0.0034], ["Ga", 0.3182, 0.1503, 0.0004], ["Ga", 0.5001, 0.5127, 0.0004], ["Ga", 0.6567, 0.8116, 0.0006], ["Ga", 0.4882, 0.9892, 0.0002], ["Ga", 0.6609, 0.3309, 0.0057], ["Ga", 0.8337, 0.6661, 0.0047], ["Ga", 0.8247, 0.1557, 0.9984], ["N", 0.1631, 0.6704, 0.0104], ["N", 0.336, 0.9987, 0.0168], ["N", 0.1624, 0.1673, 0.0141], ["N", 0.3245, 0.4965, 0.0123], ["N", 0.5011, 0.8291, 0.0141], ["N", 0.4912, 0.3326, 0.0095], ["N", 0.6688, 0.6603, 0.0177], ["N", 0.8246, 0.9874, 0.0124], ["N", 0.659, 0.1605, 0.0117], ["N", 0.8303, 0.4944, 0.0151], ["N", 0.0033, 0.8346, 0.0129], ["N", 0.9909, 0.3278, 0.0127], ["Ga", 0.1656, 0.6688, 0.0539], ["Ga", 0.333, 0.9991, 0.0559], ["Ga", 0.1655, 0.1668, 0.0546], ["Ga", 0.3309, 0.4982, 0.0546], ["Ga", 0.5012, 0.8336, 0.0554], ["Ga", 0.4968, 0.3328, 0.0547], ["Ga", 0.6673, 0.6669, 0.0571], ["Ga", 0.833, 0.9978, 0.0539], ["Ga", 0.6661, 0.1639, 0.0548], ["Ga", 0.8344, 0.5002, 0.0562], ["Ga", 0.0029, 0.8359, 0.0541], ["Ga", 0.9992, 0.3323, 0.054], ["N", 0.0, 0.5, 0.0683], ["N", 0.1667, 0.8333, 0.0683], ["N", 0.0, 0.0, 0.0683], ["N", 0.1667, 0.3333, 0.0683], ["N", 0.3333, 0.6667, 0.0683], ["N", 0.3333, 0.1667, 0.0683], ["N", 0.5, 0.5, 0.0683], ["N", 0.6667, 0.8333, 0.0683], ["N", 0.5, 0.0, 0.0683], ["N", 0.6667, 0.3333, 0.0683], ["N", 0.8333, 0.6667, 0.0683], ["N", 0.8333, 0.1667, 0.0683], ["Ga", 0.0, 0.5, 0.1096], ["Ga", 0.1667, 0.8333, 0.1096], ["Ga", 0.0, 0.0, 0.1096], ["Ga", 0.1667, 0.3333, 0.1096], ["Ga", 0.3333, 0.6667, 0.1096], ["Ga", 0.3333, 0.1667, 0.1096], ["Ga", 0.5, 0.5, 0.1096], ["Ga", 0.6667, 0.8333, 0.1096], ["Ga", 0.5, 0.0, 0.1096], ["Ga", 0.6667, 0.3333, 0.1096], ["Ga", 0.8333, 0.6667, 0.1096], ["Ga", 0.8333, 0.1667, 0.1096], ["N", 0.1667, 0.6667, 0.1231], ["N", 0.3333, 1.0, 0.1231], ["N", 0.1667, 0.1667, 0.1231], ["N", 0.3333, 0.5, 0.1231], ["N", 0.5, 0.8333, 0.1231], ["N", 0.5, 0.3333, 0.1231], ["N", 0.6667, 0.6667, 0.1231], ["N", 0.8333, 1.0, 0.1231], ["N", 0.6667, 0.1667, 0.1231], ["N", 0.8333, 0.5, 0.1231], ["N", 0.0, 0.8333, 0.1231], ["N", 1.0, 0.3333, 0.1231], ["Ga", 0.1667, 0.6667, 0.1644], ["Ga", 0.3333, 1.0, 0.1644], ["Ga", 0.1667, 0.1667, 0.1644], ["Ga", 0.3333, 0.5, 0.1644], ["Ga", 0.5, 0.8333, 0.1644], ["Ga", 0.5, 0.3333, 0.1644], ["Ga", 0.6667, 0.6667, 0.1644], ["Ga", 0.8333, 1.0, 0.1644], ["Ga", 0.6667, 0.1667, 0.1644], ["Ga", 0.8333, 0.5, 0.1644], ["Ga", 0.0, 0.8333, 0.1644], ["Ga", 1.0, 0.3333, 0.1644], ["N", 0.0, 0.5, 0.1779], ["N", 0.1667, 0.8333, 0.1779], ["N", 0.0, 0.0, 0.1779], ["N", 0.1667, 0.3333, 0.1779], ["N", 0.3333, 0.6667, 0.1779], ["N", 0.3333, 0.1667, 0.1779], ["N", 0.5, 0.5, 0.1779], ["N", 0.6667, 0.8333, 0.1779], ["N", 0.5, 0.0, 0.1779], ["N", 0.6667, 0.3333, 0.1779], ["N", 0.8333, 0.6667, 0.1779], ["N", 0.8333, 0.1667, 0.1779], ["Ga", 0.0, 0.5, 0.2192], ["Ga", 0.1667, 0.8333, 0.2192], ["Ga", 0.0, 0.0, 0.2192], ["Ga", 0.1667, 0.3333, 0.2192], ["Ga", 0.3333, 0.6667, 0.2192], ["Ga", 0.3333, 0.1667, 0.2192], ["Ga", 0.5, 0.5, 0.2192], ["Ga", 0.6667, 0.8333, 0.2192], ["Ga", 0.5, 0.0, 0.2192], ["Ga", 0.6667, 0.3333, 0.2192], ["Ga", 0.8333, 0.6667, 0.2192], ["Ga", 0.8333, 0.1667, 0.2192], ["N", 0.1667, 0.6667, 0.2327], ["N", 0.3333, 1.0, 0.2327], ["N", 0.1667, 0.1667, 0.2327], ["N", 0.3333, 0.5, 0.2327], ["N", 0.5, 0.8333, 0.2327], ["N", 0.5, 0.3333, 0.2327], ["N", 0.6667, 0.6667, 0.2327], ["N", 0.8333, 1.0, 0.2327], ["N", 0.6667, 0.1667, 0.2327], ["N", 0.8333, 0.5, 0.2327], ["N", 0.0, 0.8333, 0.2327], ["N", 1.0, 0.3333, 0.2327], ["H", 0.3333, 1.0, 0.2542], ["H", 0.1667, 0.1667, 0.2542], ["H", 0.3333, 0.5, 0.2542], ["H", 0.5, 0.8333, 0.2542], ["H", 0.6667, 0.6667, 0.2542], ["H", 0.6667, 0.1667, 0.2542], ["H", 0.8333, 0.5, 0.2542], ["H", 0.0, 0.8333, 0.2542], ["H", 1.0, 0.3333, 0.2542], ["Al", 0.7576, 0.1176, 0.9218], ["O", 0.6948, 0.7368, 0.6862], ["O", 0.2298, 0.0862, 0.8697], ["O", 0.7449, 0.2775, 0.787], ["O", 0.5133, 0.0129, 0.6337], ["Si", 0.8651, 0.8966, 0.9073], ["N", 0.0076, 0.5062, 0.772], ["O", 0.542, 0.5496, 0.7656], ["N", 0.6205, 0.5127, 0.8664], ["O", 0.5015, 0.8937, 0.678], ["Si", 0.201, 0.3138, 0.8138], ["Al", 0.3225, 0.8479, 0.7031], ["Al", 0.341, 0.982, 0.7954], ["O", 0.0185, 0.6213, 0.847], ["O", 0.4344, 0.8313, 0.7292], ["N", 0.1794, 0.3948, 0.6302], ["O", 0.9636, 0.4778, 0.629], ["O", 0.4732, 0.0738, 0.87], ["Al", 0.8425, 0.7243, 0.7849], ["N", 0.5166, 0.2992, 0.8136], ["Al", 0.4951, 0.4071, 0.8399], ["N", 0.2747, 0.3146, 0.78], ["O", 0.2355, 0.8093, 0.8749], ["O", 0.7028, 0.0753, 0.8819], ["O", 0.8855, 0.189, 0.6299], ["O", 0.6818, 0.3673, 0.6254], ["O", 0.9322, 0.8832, 0.7305], ["Al", 0.672, 0.4578, 0.8986], ["O", 0.965, 0.9692, 0.6287], ["O", 0.5539, 0.8526, 0.7781], ["Al", 0.8412, 0.8886, 0.6986], ["Si", 0.9071, 0.5237, 0.7477], ["O", 0.7827, 0.6691, 0.8211], ["O", 0.7953, 0.627, 0.9659], ["Si", 0.6734, 0.2497, 0.7532], ["N", 0.4117, 0.3553, 0.6254], ["Si", 0.5821, 0.5808, 0.6794], ["N", 0.569, 0.7548, 0.8368], ["O", 0.2727, 0.6159, 0.867], ["O", 0.2387, 0.026, 0.9708], ["O", 0.9044, 0.2846, 0.9196], ["Al", 0.0356, 0.8189, 0.7151], ["O", 0.1251, 0.306, 0.9599], ["O", 0.0267, 0.1577, 0.7284], ["O", 0.8182, 0.1183, 0.9612], ["Al", 0.0464, 0.5565, 0.6915], ["Al", 0.7053, 0.9402, 0.86], ["Si", 0.182, 0.6834, 0.8513], ["Al", 0.6105, 0.991, 0.7147], ["N", 0.5258, 0.4689, 0.7074], ["O", 0.9993, 0.6378, 0.7223], ["O", 0.1697, 0.8879, 0.6311], ["Al", 0.9731, 0.456, 0.9242], ["O", 0.6794, 0.3052, 0.8935], ["Al", 0.653, 0.6347, 0.9448], ["O", 0.0843, 0.3634, 0.81], ["O", 0.0646, 0.7766, 0.9556], ["Al", 0.6907, 0.6907, 0.8533], ["O", 0.9527, 0.5043, 0.9617], ["O", 0.5506, 0.6533, 0.9716], ["Al", 0.1808, 0.2399, 0.7473], ["N", 0.3471, 0.4376, 0.8315], ["Al", 0.1347, 0.6679, 0.7895], ["N", 0.5464, 0.2931, 0.7516], ["Al", 0.8221, 0.3176, 0.6958], ["Si", 0.4314, 0.9486, 0.9347], ["N", 0.6726, 0.8868, 0.6332], ["Al", 0.9301, 0.0528, 0.8071], ["O", 0.6237, 0.0934, 0.7442], ["O", 0.8748, 0.5562, 0.9173], ["O", 0.4425, 0.5523, 0.6614], ["O", 0.5915, 0.4802, 0.9278], ["O", 0.3183, 0.6193, 0.7681], ["Al", 0.8488, 0.0222, 0.6432], ["O", 0.3814, 0.7332, 0.6304], ["Al", 0.8312, 0.515, 0.6438], ["Al", 0.0123, 0.3601, 0.6442], ["O", 0.8652, 0.4851, 0.6784], ["O", 0.0121, 0.7353, 0.7947], ["N", 0.1078, 0.1392, 0.8227], ["Al", 0.0101, 0.8487, 0.6447], ["Si", 0.351, 0.3553, 0.7069], ["O", 0.0016, 0.8848, 0.8442], ["Al", 0.1222, 0.9531, 0.9413], ["O", 0.0186, 0.9098, 0.9108], ["N", 0.8075, 0.365, 0.7321], ["Si", 0.4088, 0.7854, 0.7627], ["N", 0.7792, 0.8451, 0.8762], ["Al", 0.6129, 0.4795, 0.7427], ["O", 0.4347, 0.0407, 0.7027], ["Al", 0.8736, 0.0021, 0.75], ["Si", 0.5469, 0.3545, 0.6434], ["Si", 0.5165, 0.8641, 0.644], ["O", 0.7037, 0.2391, 0.8413], ["O", 0.7469, 0.953, 0.722], ["O", 0.516, 0.0593, 0.8037], ["O", 0.2449, 0.6817, 0.8202], ["Si", 0.3095, 0.4008, 0.6493], ["O", 0.1406, 0.5771, 0.9179], ["Si", 0.1484, 0.0277, 0.8403], ["Al", 0.3557, 0.0853, 0.7318], ["O", 0.2395, 0.9707, 0.8231], ["Al", 0.6632, 0.8585, 0.8043], ["O", 0.7579, 0.7946, 0.9312], ["O", 0.8851, 0.053, 0.9153], ["O", 0.9228, 0.1553, 0.7764], ["O", 0.4953, 0.2251, 0.6635], ["Al", 0.3067, 0.9954, 0.8832], ["N", 0.8307, 0.8872, 0.7837], ["O", 0.2126, 0.9064, 0.7227], ["O", 0.0125, 0.0189, 0.9598], ["O", 0.9167, 0.0537, 0.6779], ["O", 0.2946, 0.2042, 0.7245], ["Al", 0.0507, 0.221, 0.6924], ["O", 0.9781, 0.8376, 0.6811], ["N", 0.0034, 0.3607, 0.6843], ["Al", 0.4192, 0.2639, 0.7808], ["O", 0.6933, 0.1483, 0.6867], ["O", 0.4241, 0.8206, 0.9166], ["O", 0.2788, 0.414, 0.7305], ["Al", 0.2767, 0.7004, 0.9004], ["Al", 0.9471, 0.3281, 0.7864], ["O", 0.7756, 0.0132, 0.826], ["O", 0.885, 0.6811, 0.6292], ["O", 0.3052, 0.978, 0.9211], ["Al", 0.5285, 0.0893, 0.6696], ["Al", 0.9583, 0.7243, 0.8314], ["O", 0.7968, 0.5853, 0.7569], ["O", 0.3923, 0.8949, 0.9677], ["Si", 0.9241, 0.6285, 0.9484], ["O", 0.2002, 0.703, 0.685], ["O", 0.5882, 0.0773, 0.9332], ["Al", 0.3678, 0.4963, 0.7637], ["Si", 0.6141, 0.2191, 0.8131], ["O", 0.2907, 0.825, 0.7752], ["O", 0.6504, 0.5107, 0.6575], ["Al", 0.9825, 0.1559, 0.9459], ["Al", 0.3822, 0.6159, 0.8379], ["O", 0.3189, 0.0815, 0.7691], ["Si", 0.6367, 0.1771, 0.8725], ["N", 0.2411, 0.3006, 0.6789]]}, "structure_after_r2scan": {"lattice_angstrom": [[9.567, 5.524, 0.0], [-9.567, 5.524, 0.0], [0.0, 0.0, 47.398]], "sites_fractional": [["Ga", 0.0027, 0.5053, 0.591], ["Ga", 0.172, 0.8437, 0.5945], ["Ga", 0.0013, 0.0003, 0.5906], ["Ga", 0.1687, 0.3442, 0.5925], ["Ga", 0.3398, 0.6749, 0.5933], ["Ga", 0.3396, 0.1861, 0.5924], ["Ga", 0.4931, 0.4896, 0.5919], ["Ga", 0.666, 0.8386, 0.5944], ["Ga", 0.5027, 0.0064, 0.5933], ["Ga", 0.6737, 0.3382, 0.5863], ["Ga", 0.8392, 0.6726, 0.5909], ["Ga", 0.8403, 0.1707, 0.591], ["N", 0.1712, 0.6743, 0.5801], ["N", 0.3393, 0.0136, 0.5804], ["N", 0.1679, 0.1731, 0.5795], ["N", 0.3385, 0.5078, 0.5783], ["N", 0.5034, 0.8421, 0.5781], ["N", 0.5067, 0.3363, 0.5752], ["N", 0.6643, 0.6658, 0.5813], ["N", 0.8347, 0.0015, 0.578], ["N", 0.6715, 0.168, 0.5787], ["N", 0.8392, 0.5075, 0.5766], ["N", 0.0041, 0.837, 0.5773], ["N", 0.002, 0.339, 0.5773], ["Ga", 0.168, 0.6685, 0.5382], ["Ga", 0.3343, 0.002, 0.5383], ["Ga", 0.1668, 0.1676, 0.5376], ["Ga", 0.3341, 0.5017, 0.5374], ["Ga", 0.5006, 0.8344, 0.5376], ["Ga", 0.4998, 0.3335, 0.5354], ["Ga", 0.6658, 0.6667, 0.5384], ["Ga", 0.8329, 0.9995, 0.5373], ["Ga", 0.6668, 0.1648, 0.537], ["Ga", 0.8353, 0.5021, 0.5361], ["Ga", 0.0011, 0.8338, 0.5369], ["Ga", 0.0005, 0.334, 0.5368], ["N", 0.0, 0.5, 0.5237], ["N", 0.1667, 0.8333, 0.5237], ["N", 0.0, 0.0, 0.5237], ["N", 0.1667, 0.3333, 0.5237], ["N", 0.3333, 0.6667, 0.5237], ["N", 0.3333, 0.1667, 0.5237], ["N", 0.5, 0.5, 0.5237], ["N", 0.6667, 0.8333, 0.5237], ["N", 0.5, 0.0, 0.5237], ["N", 0.6667, 0.3333, 0.5237], ["N", 0.8333, 0.6667, 0.5237], ["N", 0.8333, 0.1667, 0.5237], ["Ga", 0.0, 0.5, 0.4824], ["Ga", 0.1667, 0.8333, 0.4824], ["Ga", 0.0, 0.0, 0.4824], ["Ga", 0.1667, 0.3333, 0.4824], ["Ga", 0.3333, 0.6667, 0.4824], ["Ga", 0.3333, 0.1667, 0.4824], ["Ga", 0.5, 0.5, 0.4824], ["Ga", 0.6667, 0.8333, 0.4824], ["Ga", 0.5, 0.0, 0.4824], ["Ga", 0.6667, 0.3333, 0.4824], ["Ga", 0.8333, 0.6667, 0.4824], ["Ga", 0.8333, 0.1667, 0.4824], ["N", 0.1667, 0.6667, 0.4689], ["N", 0.3333, 1.0, 0.4689], ["N", 0.1667, 0.1667, 0.4689], ["N", 0.3333, 0.5, 0.4689], ["N", 0.5, 0.8333, 0.4689], ["N", 0.5, 0.3333, 0.4689], ["N", 0.6667, 0.6667, 0.4689], ["N", 0.8333, 1.0, 0.4689], ["N", 0.6667, 0.1667, 0.4689], ["N", 0.8333, 0.5, 0.4689], ["N", 0.0, 0.8333, 0.4689], ["N", 1.0, 0.3333, 0.4689], ["Ga", 0.1667, 0.6667, 0.4276], ["Ga", 0.3333, 1.0, 0.4276], ["Ga", 0.1667, 0.1667, 0.4276], ["Ga", 0.3333, 0.5, 0.4276], ["Ga", 0.5, 0.8333, 0.4276], ["Ga", 0.5, 0.3333, 0.4276], ["Ga", 0.6667, 0.6667, 0.4276], ["Ga", 0.8333, 1.0, 0.4276], ["Ga", 0.6667, 0.1667, 0.4276], ["Ga", 0.8333, 0.5, 0.4276], ["Ga", 0.0, 0.8333, 0.4276], ["Ga", 1.0, 0.3333, 0.4276], ["N", 0.0, 0.5, 0.4141], ["N", 0.1667, 0.8333, 0.4141], ["N", 0.0, 0.0, 0.4141], ["N", 0.1667, 0.3333, 0.4141], ["N", 0.3333, 0.6667, 0.4141], ["N", 0.3333, 0.1667, 0.4141], ["N", 0.5, 0.5, 0.4141], ["N", 0.6667, 0.8333, 0.4141], ["N", 0.5, 0.0, 0.4141], ["N", 0.6667, 0.3333, 0.4141], ["N", 0.8333, 0.6667, 0.4141], ["N", 0.8333, 0.1667, 0.4141], ["Ga", 0.0, 0.5, 0.3728], ["Ga", 0.1667, 0.8333, 0.3728], ["Ga", 0.0, 0.0, 0.3728], ["Ga", 0.1667, 0.3333, 0.3728], ["Ga", 0.3333, 0.6667, 0.3728], ["Ga", 0.3333, 0.1667, 0.3728], ["Ga", 0.5, 0.5, 0.3728], ["Ga", 0.6667, 0.8333, 0.3728], ["Ga", 0.5, 0.0, 0.3728], ["Ga", 0.6667, 0.3333, 0.3728], ["Ga", 0.8333, 0.6667, 0.3728], ["Ga", 0.8333, 0.1667, 0.3728], ["N", 0.1667, 0.6667, 0.3593], ["N", 0.3333, 1.0, 0.3593], ["N", 0.1667, 0.1667, 0.3593], ["N", 0.3333, 0.5, 0.3593], ["N", 0.5, 0.8333, 0.3593], ["N", 0.5, 0.3333, 0.3593], ["N", 0.6667, 0.6667, 0.3593], ["N", 0.8333, 1.0, 0.3593], ["N", 0.6667, 0.1667, 0.3593], ["N", 0.8333, 0.5, 0.3593], ["N", 0.0, 0.8333, 0.3593], ["N", 1.0, 0.3333, 0.3593], ["H", 0.3333, 1.0, 0.3377], ["H", 0.1667, 0.1667, 0.3377], ["H", 0.3333, 0.5, 0.3377], ["H", 0.5, 0.8333, 0.3377], ["H", 0.6667, 0.6667, 0.3377], ["H", 0.6667, 0.1667, 0.3377], ["H", 0.8333, 0.5, 0.3377], ["H", 0.0, 0.8333, 0.3377], ["H", 1.0, 0.3333, 0.3377], ["Ga", 0.9954, 0.493, 0.0002], ["Ga", 0.176, 0.8481, 0.994], ["Ga", 0.9994, 0.9981, 0.9979], ["Ga", 0.1555, 0.3237, 0.9971], ["Ga", 0.3327, 0.6694, 0.0019], ["Ga", 0.3167, 0.1467, 0.9997], ["Ga", 0.4988, 0.5106, 0.0005], ["Ga", 0.6583, 0.8118, 0.0001], ["Ga", 0.4871, 0.986, 0.9999], ["Ga", 0.662, 0.3309, 0.0052], ["Ga", 0.8334, 0.6646, 0.0044], ["Ga", 0.8244, 0.1529, 0.9982], ["N", 0.1636, 0.6677, 0.0107], ["N", 0.3359, 0.997, 0.0165], ["N", 0.1627, 0.1654, 0.0139], ["N", 0.3235, 0.4957, 0.0122], ["N", 0.5026, 0.8281, 0.014], ["N", 0.4908, 0.3307, 0.0097], ["N", 0.6687, 0.6597, 0.0174], ["N", 0.8258, 0.986, 0.0128], ["N", 0.6582, 0.1591, 0.0115], ["N", 0.8308, 0.4939, 0.0154], ["N", 0.0031, 0.8332, 0.0127], ["N", 0.9897, 0.3252, 0.013], ["Ga", 0.166, 0.6687, 0.0535], ["Ga", 0.333, 0.999, 0.0556], ["Ga", 0.1655, 0.1666, 0.0543], ["Ga", 0.3304, 0.4983, 0.0542], ["Ga", 0.5012, 0.8333, 0.0551], ["Ga", 0.4965, 0.3325, 0.0543], ["Ga", 0.6674, 0.6671, 0.0568], ["Ga", 0.8332, 0.9974, 0.0538], ["Ga", 0.6658, 0.1636, 0.0544], ["Ga", 0.8343, 0.5003, 0.0561], ["Ga", 0.0028, 0.8359, 0.0538], ["Ga", 0.999, 0.3319, 0.0539], ["N", 0.0, 0.5, 0.0683], ["N", 0.1667, 0.8333, 0.0683], ["N", 0.0, 0.0, 0.0683], ["N", 0.1667, 0.3333, 0.0683], ["N", 0.3333, 0.6667, 0.0683], ["N", 0.3333, 0.1667, 0.0683], ["N", 0.5, 0.5, 0.0683], ["N", 0.6667, 0.8333, 0.0683], ["N", 0.5, 0.0, 0.0683], ["N", 0.6667, 0.3333, 0.0683], ["N", 0.8333, 0.6667, 0.0683], ["N", 0.8333, 0.1667, 0.0683], ["Ga", 0.0, 0.5, 0.1096], ["Ga", 0.1667, 0.8333, 0.1096], ["Ga", 0.0, 0.0, 0.1096], ["Ga", 0.1667, 0.3333, 0.1096], ["Ga", 0.3333, 0.6667, 0.1096], ["Ga", 0.3333, 0.1667, 0.1096], ["Ga", 0.5, 0.5, 0.1096], ["Ga", 0.6667, 0.8333, 0.1096], ["Ga", 0.5, 0.0, 0.1096], ["Ga", 0.6667, 0.3333, 0.1096], ["Ga", 0.8333, 0.6667, 0.1096], ["Ga", 0.8333, 0.1667, 0.1096], ["N", 0.1667, 0.6667, 0.1231], ["N", 0.3333, 1.0, 0.1231], ["N", 0.1667, 0.1667, 0.1231], ["N", 0.3333, 0.5, 0.1231], ["N", 0.5, 0.8333, 0.1231], ["N", 0.5, 0.3333, 0.1231], ["N", 0.6667, 0.6667, 0.1231], ["N", 0.8333, 1.0, 0.1231], ["N", 0.6667, 0.1667, 0.1231], ["N", 0.8333, 0.5, 0.1231], ["N", 0.0, 0.8333, 0.1231], ["N", 1.0, 0.3333, 0.1231], ["Ga", 0.1667, 0.6667, 0.1644], ["Ga", 0.3333, 1.0, 0.1644], ["Ga", 0.1667, 0.1667, 0.1644], ["Ga", 0.3333, 0.5, 0.1644], ["Ga", 0.5, 0.8333, 0.1644], ["Ga", 0.5, 0.3333, 0.1644], ["Ga", 0.6667, 0.6667, 0.1644], ["Ga", 0.8333, 1.0, 0.1644], ["Ga", 0.6667, 0.1667, 0.1644], ["Ga", 0.8333, 0.5, 0.1644], ["Ga", 0.0, 0.8333, 0.1644], ["Ga", 1.0, 0.3333, 0.1644], ["N", 0.0, 0.5, 0.1779], ["N", 0.1667, 0.8333, 0.1779], ["N", 0.0, 0.0, 0.1779], ["N", 0.1667, 0.3333, 0.1779], ["N", 0.3333, 0.6667, 0.1779], ["N", 0.3333, 0.1667, 0.1779], ["N", 0.5, 0.5, 0.1779], ["N", 0.6667, 0.8333, 0.1779], ["N", 0.5, 0.0, 0.1779], ["N", 0.6667, 0.3333, 0.1779], ["N", 0.8333, 0.6667, 0.1779], ["N", 0.8333, 0.1667, 0.1779], ["Ga", 0.0, 0.5, 0.2192], ["Ga", 0.1667, 0.8333, 0.2192], ["Ga", 0.0, 0.0, 0.2192], ["Ga", 0.1667, 0.3333, 0.2192], ["Ga", 0.3333, 0.6667, 0.2192], ["Ga", 0.3333, 0.1667, 0.2192], ["Ga", 0.5, 0.5, 0.2192], ["Ga", 0.6667, 0.8333, 0.2192], ["Ga", 0.5, 0.0, 0.2192], ["Ga", 0.6667, 0.3333, 0.2192], ["Ga", 0.8333, 0.6667, 0.2192], ["Ga", 0.8333, 0.1667, 0.2192], ["N", 0.1667, 0.6667, 0.2327], ["N", 0.3333, 1.0, 0.2327], ["N", 0.1667, 0.1667, 0.2327], ["N", 0.3333, 0.5, 0.2327], ["N", 0.5, 0.8333, 0.2327], ["N", 0.5, 0.3333, 0.2327], ["N", 0.6667, 0.6667, 0.2327], ["N", 0.8333, 1.0, 0.2327], ["N", 0.6667, 0.1667, 0.2327], ["N", 0.8333, 0.5, 0.2327], ["N", 0.0, 0.8333, 0.2327], ["N", 1.0, 0.3333, 0.2327], ["H", 0.3333, 1.0, 0.2542], ["H", 0.1667, 0.1667, 0.2542], ["H", 0.3333, 0.5, 0.2542], ["H", 0.5, 0.8333, 0.2542], ["H", 0.6667, 0.6667, 0.2542], ["H", 0.6667, 0.1667, 0.2542], ["H", 0.8333, 0.5, 0.2542], ["H", 0.0, 0.8333, 0.2542], ["H", 1.0, 0.3333, 0.2542], ["Al", 0.7467, 0.1001, 0.9219], ["O", 0.6848, 0.7242, 0.6868], ["O", 0.2232, 0.0717, 0.87], ["O", 0.7322, 0.2568, 0.7874], ["O", 0.5061, 0.0003, 0.634], ["Si", 0.8565, 0.8825, 0.9074], ["N", 0.9971, 0.4869, 0.7727], ["O", 0.5343, 0.5407, 0.7661], ["N", 0.6052, 0.4923, 0.8672], ["O", 0.4929, 0.8786, 0.6784], ["Si", 0.1896, 0.2934, 0.8143], ["Al", 0.3099, 0.8292, 0.7034], ["Al", 0.3324, 0.9637, 0.7962], ["O", 0.0085, 0.6019, 0.8485], ["O", 0.4227, 0.8146, 0.7296], ["N", 0.1727, 0.3832, 0.6308], ["O", 0.9576, 0.4676, 0.6293], ["O", 0.4652, 0.0584, 0.8711], ["Al", 0.8329, 0.706, 0.7862], ["N", 0.5049, 0.278, 0.8148], ["Al", 0.4822, 0.3863, 0.8406], ["N", 0.2657, 0.2961, 0.7806], ["O", 0.2295, 0.7914, 0.8754], ["O", 0.6921, 0.0572, 0.8828], ["O", 0.8795, 0.1786, 0.6301], ["O", 0.6767, 0.3608, 0.6254], ["O", 0.9205, 0.8661, 0.7308], ["Al", 0.6588, 0.4384, 0.8989], ["O", 0.9599, 0.9602, 0.6289], ["O", 0.5434, 0.8343, 0.7784], ["Al", 0.8314, 0.8752, 0.6993], ["Si", 0.8963, 0.5049, 0.7485], ["O", 0.7732, 0.6519, 0.8223], ["O", 0.7885, 0.6141, 0.9664], ["Si", 0.6598, 0.2337, 0.7536], ["N", 0.4067, 0.3459, 0.6255], ["Si", 0.5732, 0.567, 0.6805], ["N", 0.5575, 0.7366, 0.8377], ["O", 0.2614, 0.5949, 0.868], ["O", 0.236, 0.0205, 0.9704], ["O", 0.9003, 0.268, 0.922], ["Al", 0.0221, 0.7991, 0.7157], ["O", 0.1154, 0.3012, 0.9603], ["O", 0.018, 0.1415, 0.729], ["O", 0.8079, 0.1007, 0.9619], ["Al", 0.0357, 0.5387, 0.6924], ["Al", 0.692, 0.9187, 0.8603], ["Si", 0.1723, 0.6636, 0.852], ["Al", 0.5997, 0.9742, 0.7154], ["N", 0.5175, 0.4539, 0.7081], ["O", 0.9871, 0.6183, 0.7228], ["O", 0.164, 0.8797, 0.6312], ["Al", 0.9644, 0.4413, 0.9251], ["O", 0.6744, 0.2889, 0.8947], ["Al", 0.6472, 0.6226, 0.9448], ["O", 0.0711, 0.3406, 0.8105], ["O", 0.0564, 0.7671, 0.9563], ["Al", 0.6782, 0.6708, 0.8542], ["O", 0.9472, 0.4944, 0.9624], ["O", 0.5454, 0.6459, 0.9712], ["Al", 0.1722, 0.2224, 0.7478], ["N", 0.3352, 0.4178, 0.832], ["Al", 0.1244, 0.6484, 0.7901], ["N", 0.5382, 0.2832, 0.7529], ["Al", 0.8108, 0.3006, 0.6963], ["Si", 0.4205, 0.9303, 0.9351], ["N", 0.6673, 0.8774, 0.6334], ["Al", 0.9188, 0.0346, 0.8076], ["O", 0.6006, 0.0756, 0.744], ["O", 0.8678, 0.5414, 0.9181], ["O", 0.4346, 0.5385, 0.6621], ["O", 0.5856, 0.4658, 0.9287], ["O", 0.3062, 0.6008, 0.7681], ["Al", 0.8427, 0.0117, 0.6437], ["O", 0.3773, 0.7213, 0.6304], ["Al", 0.8254, 0.5054, 0.6446], ["Al", 0.0053, 0.3488, 0.6449], ["O", 0.8551, 0.4682, 0.6788], ["O", 0.0021, 0.716, 0.796], ["N", 0.0966, 0.1179, 0.823], ["Al", 0.0046, 0.8392, 0.6453], ["Si", 0.3432, 0.3385, 0.7075], ["O", 0.995, 0.8644, 0.8462], ["Al", 0.1148, 0.9438, 0.9413], ["O", 0.0111, 0.8976, 0.911], ["N", 0.797, 0.3464, 0.7328], ["Si", 0.398, 0.767, 0.7631], ["N", 0.7664, 0.8259, 0.8771], ["Al", 0.6039, 0.4671, 0.7439], ["O", 0.4146, 0.0215, 0.7018], ["Al", 0.8623, 0.9827, 0.7511], ["Si", 0.5414, 0.3449, 0.6438], ["Si", 0.5106, 0.8522, 0.6445], ["O", 0.6955, 0.2224, 0.842], ["O", 0.7375, 0.9397, 0.7228], ["O", 0.5063, 0.0384, 0.8053], ["O", 0.2346, 0.6601, 0.821], ["Si", 0.3018, 0.3879, 0.65], ["O", 0.1316, 0.5632, 0.9191], ["Si", 0.1386, 0.0083, 0.8408], ["Al", 0.3388, 0.0613, 0.7322], ["O", 0.2303, 0.9507, 0.824], ["Al", 0.6523, 0.8387, 0.8048], ["O", 0.7557, 0.7841, 0.9326], ["O", 0.8753, 0.0383, 0.9154], ["O", 0.9088, 0.135, 0.7768], ["O", 0.4898, 0.2133, 0.6631], ["Al", 0.297, 0.9774, 0.8831], ["N", 0.8206, 0.8682, 0.7845], ["O", 0.1983, 0.8835, 0.7241], ["O", 0.0122, 0.018, 0.9594], ["O", 0.9083, 0.0395, 0.6784], ["O", 0.2852, 0.1855, 0.7247], ["Al", 0.0426, 0.2064, 0.6932], ["O", 0.9696, 0.822, 0.6815], ["N", 0.9939, 0.3453, 0.685], ["Al", 0.4095, 0.245, 0.7816], ["O", 0.6805, 0.1317, 0.6876], ["O", 0.4148, 0.801, 0.9179], ["O", 0.2706, 0.396, 0.7312], ["Al", 0.2685, 0.682, 0.9009], ["Al", 0.9347, 0.3079, 0.7869], ["O", 0.7643, 0.9936, 0.8267], ["O", 0.8795, 0.6715, 0.6296], ["O", 0.2959, 0.9596, 0.9213], ["Al", 0.5165, 0.0741, 0.6702], ["Al", 0.9482, 0.7047, 0.8326], ["O", 0.7884, 0.5692, 0.7579], ["O", 0.3806, 0.8795, 0.9687], ["Si", 0.9181, 0.6176, 0.9487], ["O", 0.1892, 0.6844, 0.6851], ["O", 0.5779, 0.0588, 0.9345], ["Al", 0.3585, 0.4793, 0.7646], ["Si", 0.6041, 0.1996, 0.8139], ["O", 0.2809, 0.8063, 0.7763], ["O", 0.6437, 0.4998, 0.6583], ["Al", 0.9744, 0.1523, 0.9449], ["Al", 0.371, 0.5956, 0.8385], ["O", 0.3117, 0.0629, 0.7696], ["Si", 0.6286, 0.1611, 0.8731], ["N", 0.2333, 0.2865, 0.6794]]}, "definitions": "The barrier for holes is the channel's valence edge less the insulator's, and that for electrons is the insulator's conduction edge less the channel's. By our own rule, the glass's valence edge passes over one filled level for every 20 anions, which in oxides usually puts it 0.2 to 0.7 eV under the highest, and with nitrogen can put it further. Its conduction edge passes over up to as many empty levels that are spread over fewer than ten atoms.", "run_times": ["r²SCAN and HSE06 on the channel's crystal (4 atoms): 11 s on 16 vCPUs (Intel Xeon).", "melt, quench and vibrations of the glass with PET-MAD, 6 runs (125 atoms): 2,406 to 3,298 s each on 4 vCPUs (AMD EPYC).", "r²SCAN relaxation of the glass in the DFT code, 6 runs (125 atoms): 117 to 375 s each on 16 vCPUs (AMD EPYC, Intel Xeon).", "levels of the glass in the DFT code, once with HSE06 and twice with dielectric-dependent PBE0, 6 runs (125 atoms): 243 to 320 s each on 16 vCPUs (AMD EPYC, Intel Xeon).", "melt and quench of the insulator on the channel with PET-MAD, 10 runs (309 atoms): 877 to 7,105 s each on 16 vCPUs (AMD EPYC, Intel Xeon).", "r²SCAN relaxation of the stack in the DFT code, 10 runs (399 atoms): 389 to 1,146 s each on 16 vCPUs (AMD EPYC, Intel Xeon)."]}